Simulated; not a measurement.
{"formula": "TlYGa2I6", "space_group": "R3", "property": "orbital make-up of the electronic states", "method": {"name": "r²SCAN+rVV10, with Löwdin's projections of the states", "program": "our DFT code", "known_error": "In our tests on 61 crystals, our DFT code and VASP agreed within 0.05 eV on a centre and 1 point on a share nine times in ten, but another choice of orbitals often changes a share by 10 to 60% of itself, and typically moves a centre by 0.1 eV, or by 0.3 for an early metal's d and 0.7 for a metal's p."}, "notes": ["Our DFT code projects the states on free atoms' orbitals, made orthogonal by Löwdin's method, and our own script averages over energy, so counts and shares are approximate.", "A shell's centre is the mean energy of the middle 80% of its filled states, over all its element's atoms, and its marks are the means around their 10% and 90% points. Its count includes its share of the bonds, so a formally empty shell has one too.", "Energies are from the valence-band top, and states are counted down to −17 eV. A shell may have gaps between its marks, so its centre is a mean and needn't be a level. Weight in a distant band can pull a mark far out, and the centre too.", "The shares of the highest filled and the lowest empty state are means over any states that are degenerate with them. Those within 0.3 eV can differ, since a flatter band nearby can outweigh that state.", "The rest of the states lies in shells that aren't named, such as most elements' outer s, or in no orbital, as between the atoms. Most metals' empty p shells aren't projected on, so their neighbours' counts and shares take in part of that weight.", "The d shell of Y is wide enough to take in part of the neighbours' states, so its weight in the filled states can be too high.", "These states are calculated without spin–orbit coupling, which would split I 5p and Tl 6p.", "The remaining notes are on the crystal's structure and ground state.", "The gap of a halide in r²SCAN+rVV10 is typically 25 to 35% too narrow, by our tests.", "With spin–orbit coupling a gap in r²SCAN+rVV10 is usually too narrow, so it needn't be nearer the real one than the gap without."], "structure": {"cell": {"a": 8.009, "c": 22.197}, "sites": [["Tl", "3a", 0, 0, 0], ["Y", "3a", 0, 0, 0.4927], ["Ga", "3a", 0, 0, 0.3094], ["Ga", "3a", 0, 0, 0.8201], ["I", "9b", 0.0003, 0.3139, 0.5673], ["I", "9b", 0.03, 0.7138, 0.4086]], "relaxed_in": "r²SCAN+rVV10", "starting_structure": "a calculated one from the Alexandria database"}, "values": {"filled_shells": {"Tl 6s": {"electrons_per_atom": 2.0, "centre_eV": -4.92, "lower_mark_eV": -5.9, "upper_mark_eV": -1.5}, "Tl 6p": {"electrons_per_atom": 0.9, "centre_eV": null, "lower_mark_eV": null, "upper_mark_eV": -2.0}, "Y 4d": {"electrons_per_atom": 1.8, "centre_eV": null, "lower_mark_eV": null, "upper_mark_eV": -1.5}, "Ga 4s": {"electrons_per_atom": 1.9, "centre_eV": -3.82, "lower_mark_eV": -5.8, "upper_mark_eV": -0.6}, "Ga 4p": {"electrons_per_atom": 1.1, "centre_eV": null, "lower_mark_eV": null, "upper_mark_eV": -1.9}, "I 5p": {"electrons_per_atom": 5.2, "centre_eV": -2.53, "lower_mark_eV": -4.1, "upper_mark_eV": -1.4}}, "shares_within_0.3_eV_of_the_valence_band_top_percent": {"I 5p": 50, "Ga 4s": 39, "Y 4d": 6, "Ga 4p": 2, "Tl 6p": 1, "the rest": 2}, "shares_within_0.3_eV_of_the_conduction_band_bottom_percent": {"Y 4d": 64, "Ga 4p": 14, "Tl 6p": 10, "I 5p": 6, "the rest": 7}, "shares_of_the_highest_filled_state_percent": {"I 5p": 49, "Ga 4s": 41, "Y 4d": 8, "Tl 6p": 1, "the rest": 1}, "shares_of_the_lowest_empty_state_percent": {"Y 4d": 64, "Tl 6p": 15, "Ga 4p": 13, "I 5p": 2, "the rest": 7}}, "ground_state": {"method": "r²SCAN+rVV10", "program": "our DFT code", "energy_above_hull_meV_per_atom": 103, "magnetic_order": "none"}, "notes_on_the_results": {"notes": ["Part of Tl 6p lies far down, among the s bands, which pull its lower mark down to −12.7 eV, and can pull its centre too, which comes out at −4.50 eV, so neither is given as a value.", "Part of Y 4d lies far down, among the s bands, which pull its lower mark down to −10.9 eV, and can pull its centre too, which comes out at −3.45 eV, so neither is given as a value.", "Part of Ga 4p lies far down, among the s bands, which pull its lower mark down to −12.7 eV, and can pull its centre too, which comes out at −4.38 eV, so neither is given as a value."]}, "run_times": {"this_property": ["Our DFT code, r²SCAN+rVV10 single point with density of states (10 atoms, 4×4×4 k-mesh, 9×9×9 k-mesh for the density of states): 1.8 min on 16 vCPUs (Intel Xeon)."]}}